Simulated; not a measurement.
{"formula": "Sr4BiI5", "space_group": "C2/m", "property": "point defect", "of": {"defect": "Fe on Sr's site", "site": ["Sr", "4i", 0.4955, 0, 0.7559]}, "method": {"name": "DD-RSH-CAM supercell at one k-point, with the atoms held where r²SCAN+rVV10 left them after a search in PBEsol, and corrected for its size", "program": "VASP 6.6.1, with our DFT code for the band gap and the permittivities, and pydefect 0.10.1 for the correction", "known_error": "Only four levels of V to Ni in semiconductors were checked, which were 0.5 eV from measured ones on average and up to 1.2."}, "notes": ["Charges from +2 to −2 were calculated, in a supercell of 50 atoms whose images lie 12.5 Å apart. There, at one mean-value k-point, away from Γ, VASP relaxed 28 defect structures with PBEsol, and then, with r²SCAN+rVV10, the best at each charge that the defect held. A relaxation stops, often at its first step in the second functional, once it is predicted to gain under 4 meV more in the first or 8 meV in the second, and that gain is counted. One that runs out of steps may have up to 50 meV left. The size correction (after Kumagai and Oba) uses a static permittivity of 6.2 to 8.0 by axis. Of two sites it is on the one that is lowest at a charge of 0, by 0.23 eV in PBEsol. Its other charges were started only there, and on another site its levels may differ.", "Where Fe has a partly filled d or f shell, its levels are less sure, since its structures and spins come from semilocal functionals, and a hybrid too can misplace such a shell.", "An electron that might trap itself beside it wasn't sought. Only the nearest neighbours are listed, so longer bonds may be left out.", "The remaining notes are on the crystal's structure and ground state.", "Without spin–orbit coupling, the gap in r²SCAN+rVV10 of a compound of Pb, Bi or Po can be far wider than the real one, as it is in PbTe and Bi₂Te₃.", "With spin–orbit coupling a gap in r²SCAN+rVV10 is usually too narrow, so it needn't be nearer the real one than the gap without."], "structure": {"cell": {"a": 20.584, "b": 4.78, "c": 9.294, "beta": 106.03}, "sites": [["Sr", "4i", 0.1651, 0, 0.1063], ["Sr", "4i", 0.4955, 0, 0.7559], ["Bi", "2a", 0, 0, 0], ["I", "2c", 0, 0, 0.5], ["I", "4i", 0.3322, 0, 0.1509], ["I", "4i", 0.3278, 0, 0.6485]], "relaxed_in": "r²SCAN+rVV10", "starting_structure": "a calculated one from the Open Quantum Materials Database"}, "values": {"host_band_gap_eV": 2.7, "stable_charges": [0, -1], "transition_levels": [{"charges": "0/-1", "above_valence_band_eV": 2.47, "below_conduction_band_eV": 0.24}]}, "ground_state": {"method": "r²SCAN+rVV10", "program": "our DFT code", "energy_above_hull_meV_per_atom": 7, "magnetic_order": "none"}, "repeats": [{"of": "the study of a defect in DD-RSH-CAM", "report": ["Our DFT code repeated one DD-RSH-CAM run for each charge that counts, on the structure that was picked from VASP's runs, with its own PAW files. Counting from the valence-band top, it has (0/−1) at 2.60 eV (2.47 eV). VASP's values are in brackets. The gap, the step from the supercell's k-point to the true valence-band top and the permittivity weren't repeated. Our DFT code's orbitals weren't examined, so VASP's runs decide which states count.", "VASP finds no donor level, and the states that our DFT code repeated give none."], "run_times": {"this_calculation": ["Our DFT code, DD-RSH-CAM single point, 4 runs (50 atoms, 1 k-point): from 13 min to 6.8 h (spin-polarised, charged cell) on 16 vCPUs (Intel Xeon), summing to 12 h.", "pydefect, finite-size charge corrections, 2 runs: 2 to 3 s each on 4 vCPUs (AMD EPYC).", "Our DFT code, r²SCAN+rVV10 single point with band energies (10 atoms, 48 k-points, bands at 26 k-points): 10 s on 16 vCPUs (Intel Xeon).", "Together these used 187 vCPU-hours."]}}], "notes_on_the_results": {"notes": ["VASP then ran DD-RSH-CAM on four of the defect's structures and on the perfect cell, with the atoms held. Those are the states that were stable in r²SCAN or might become so, with any other spin that lay lowest in PBEsol but that neither of the two could hold, and the hybrid hasn't tested any other charge. The valence-band top is the perfect cell's highest level, moved by r²SCAN's step from its k-point to the true top, and the gap of 2.7 eV is DD-RSH-CAM's by our DFT code. These values leave out spin–orbit coupling, which narrows the ground state's gap by 0.28 eV. DD-RSH-CAM's share of exact exchange falls from 100% at short range to 24% at long range, which is the inverse of the crystal's electronic permittivity, and is half way between at 0.4 Å.", "As the Fermi level rises through the gap, the defect's charge goes from 0 to −1. (0/−1) lies 2.47 eV above the valence-band top and 0.24 eV below the conduction-band bottom. No positive state was found to be stable in the gap.", "Counting from the valence-band top, the study from r²SCAN+rVV10's energies, in HSE06's gap of 2.0 eV, has (0/−1) at 1.32 eV. That puts (0/−1) 0.67 eV below HSE06's conduction-band bottom.", "At a charge of 0, with four unpaired electrons and 99% of the atoms' spin on one Fe, it has 2 Bi at 2.65 Å and 1 I at 2.67 Å, where Sr had 2 Bi at 3.28 Å and 4 I at 3.32 to 3.41 Å (of which 3 I are now 4.18 to 4.38 Å away), and lies 1.2 Å off the site. At a charge of −1, with three unpaired electrons and 94% of the atoms' spin on one Fe, it has 2 Bi at 2.67 to 2.70 Å and 1 I at 2.75 Å, where Sr had 2 Bi at 3.28 Å and 4 I at 3.32 to 3.41 Å (of which 3 I are now 4.40 to 4.60 Å away), and lies 1.5 Å off the site.", "In DD-RSH-CAM some of the charge is in a band at a charge of +2, so that state is left out."]}, "run_times": {"this_property": ["Our DFT code, r²SCAN DFPT permittivity and Born charges with their ground state (10 atoms, 36 k-points, further k-points of its own for the field's response): 2.6 min on 16 vCPUs (Intel Xeon).", "Our DFT code, RPA@r²SCAN dielectric matrix at one q-point with its ground state (10 atoms, 3 k-points, 1,833 empty bands, 150 eV screening cutoff): 2.0 min on 16 vCPUs (Intel Xeon).", "Our DFT code, DD-RSH-CAM single point (10 atoms, 30 k-points): 3.1 min on 16 vCPUs (Intel Xeon).", "Our DFT code, DD-RSH-CAM's screened stand-in single point with band energies (10 atoms, 30 k-points, bands at 1 k-point): 4.3 min on 16 vCPUs (Intel Xeon).", "Our DFT code, r²SCAN single point, 2 runs (10 atoms): 7 s (24 k-points) and 32 s (96 k-points) on 4 vCPUs.", "Our DFT code, r²SCAN single point with band energies (10 atoms, 24 k-points, bands at 74 k-points): 14 s on 16 vCPUs (Intel Xeon).", "Our DFT code, r²SCAN single point with band energies, 2 runs (10 atoms): 13 s (48 k-points, bands at 4 k-points) and 30 s (24 k-points, bands at 37 k-points) on 4 vCPUs (Intel Xeon).", "Our DFT code, HSE06 single point with band energies (10 atoms, 30 k-points, bands at 2 k-points): 2.5 min on 16 vCPUs (Intel Xeon).", "Our DFT code, r²SCAN DFPT Γ-point phonons, permittivity and Born charges with their ground state (10 atoms, 36 k-points, further k-points of its own for the field's response): 2.2 min on 16 vCPUs (Intel Xeon).", "pydefect, finite-size charge corrections, 31 runs: 2 to 4 s each on 4 vCPUs, summing to 70 s.", "Its runs, timed or not, include those on the perfect crystal, and the semilocal search for the defect's structures."]}}